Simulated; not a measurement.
{"formula": "Sc3Pd4", "space_group": "R-3", "property": "Bader charges", "method": {"name": "r²SCAN, with Bader's analysis of the density", "program": "our DFT code", "known_error": "In our tests on over 100 crystals, our DFT code's and VASP's mean charges of an element differed by 0.01 e in the median, and by about 0.3 e at most, in perchlorates, where our DFT code's match a calculation with all the electrons."}, "notes": ["Sites are numbered by element in the order of the structure's list, and are given only where an element's atoms differ by 0.05 e or more.", "A Bader charge is not an oxidation state: in a salt it's usually smaller, and in an alloy it also counts how the atoms share the space.", "Our own script averages the atoms' charges, and gives any maximum of the density on a bond between two like atoms of a non-metal or metalloid to those atoms.", "Electrons between the atoms, as in an electride, count as an atom's unless the density has a maximum there."], "values": {"mean_charges_e": {"Sc": 1.63, "Pd": -1.22}, "charges_of_unlike_sites_e": {"Pd1": -1.17, "Pd2": -0.9, "Pd3": -1.28}, "mean_basin_volumes_Å3": {"Sc": 10.6, "Pd": 22.5}}, "structure": {"cell": {"a": 12.356, "c": 5.535}, "sites": [["Sc", "18f", 0.0405, 0.215, 0.2283], ["Pd", "3a", 0, 0, 0], ["Pd", "3b", 0, 0, 0.5], ["Pd", "18f", 0.0478, 0.2599, 0.7147]], "relaxed_in": "r²SCAN", "starting_structure": "a calculated one, made by putting other elements into a structure from the Materials Project or the Crystallography Open Database and relaxing it with the learned potential PET-OMat"}, "ground_state": {"method": "r²SCAN", "program": "our DFT code", "energy_above_hull_meV_per_atom": 0, "magnetic_order": "none"}, "run_times": {"this_property": ["Our DFT code, r²SCAN single point with Bader charges (14 atoms, 432 k-points): 16 s on 16 vCPUs (AMD EPYC)."]}}